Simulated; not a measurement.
{"formula": "Bi2Se2Cl7", "space_group": "P4/n", "property": "spin–orbit splittings at the band edges", "method": {"name": "r²SCAN with spin–orbit coupling", "program": "dft", "known_error": "In our tests on 11 semiconductors with no atom heavier than tellurium, r²SCAN's split-off energies were typically 5% under the measured ones (in Carrier and Wei, arXiv:cond-mat/0403409), while its gaps are usually too narrow, and its spin splittings have had only one test against measurement (Sakano et al., arXiv:1205.3005)."}, "notes": ["The bands, and so the gap, were made self-consistent with spin–orbit coupling, with no atom moved.", "The crystal has an inversion, which with time reversal keeps every level twofold, so no band's spins are split.", "Coordinates of k are in the reciprocal axes of the conventional cell."], "caution": "The crystal's structure or ground state is in some doubt; see the notes after the results.", "values": {"r²SCAN_gap_without_the_coupling_eV": 1.65, "r²SCAN_gap_with_the_coupling_eV": 1.62, "valence_top_at": "near k = (0.5, 0.5, 0.17)", "conduction_bottom_at": "Z", "valence_spin_splitting_meV": 0, "valence_spin_splitting_coefficient_α_eV_Å": 0, "conduction_spin_splitting_meV": 0, "conduction_spin_splitting_coefficient_α_eV_Å": 0}, "structure": {"origin_choice": 2, "cell": {"a": 10.79, "c": 9.847}, "sites": [["Bi", "8g", 0.0195, 0.6435, 0.1546], ["Se", "8g", 0.1191, 0.3263, 0.4124], ["Cl", "2a", 0.25, 0.75, 0], ["Cl", "2c", 0.25, 0.25, 0.8068], ["Cl", "8g", 0.0234, 0.8837, 0.2806], ["Cl", "8g", 0.0521, 0.1433, 0.0648], ["Cl", "8g", 0.1114, 0.8469, 0.6302]], "relaxed_in": "r²SCAN+rVV10", "starting_structure": "a calculated one from the Materials Project"}, "ground_state": {"method": "r²SCAN+rVV10", "program": "dft", "energy_above_hull_meV_per_atom": 0, "magnetic_order": "none"}, "notes_on_the_results": {"notes": ["Without the coupling, neither edge is a threefold level that lies clear of the other bands, so no split-off energy is given.", "The remaining notes are on the crystal's structure and ground state.", "Spin–orbit coupling narrows the gap in r²SCAN+rVV10 little, if at all. In our tests on such compounds of Pb, Bi or Po, that gap was typically 20 to 30% narrower than HSE06's, which may itself be too wide."]}, "run_times": {"this_property": ["r²SCAN single point, 2 runs (44 atoms): 11 s (3×3×3 k-mesh) and 16 s (36 k-points) on 16 vCPUs (AMD EPYC).", "r²SCAN single point with band energies, 2 runs (44 atoms, 3×3×3 k-mesh): 38 s (bands at 33 k-points) and 39 s (bands at 32 k-points) on 16 vCPUs (AMD EPYC).", "r²SCAN+SOC single point with band energies (44 atoms, 3×3×3 k-mesh, with a search for the band edges over many further k-points): 67 s on 16 vCPUs (AMD EPYC).", "Together these used 46 vCPU-minutes."]}}